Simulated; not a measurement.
{"formula": "Gd3Cu3Sb4", "space_group": "I-43d", "property": "magnetic ground state among collinear orders", "method": {"name": "r²SCAN", "program": "dft", "known_error": "On compounds whose moments are Gd's in our tests, it told rightly whether a magnet has a net moment or is an antiferromagnet in 74 of 88, and gave a net moment to 14 of the 68 antiferromagnets. Its competing phases and elements may have used any of our builds. Put on one zero, their energies agreed within 0.13 meV per atom in nine of ten, but about one magnetic run in fifty ended in another state."}, "notes": ["The moments are spins alone, and a site's is that within a sphere whose radius is about 0.4 of its atom's shortest bond.", "The values with spin–orbit coupling rest on a further run, with no atom moved and the spins started along c. All the others leave it out."], "caution": "Some of these results are doubtful; see the notes after them.", "values": {"magnetic_order": "ferrimagnetic", "kind_of_order_is_decided_in_this_method": false, "net_moment_μB_per_formula_unit": 7.0, "magnetisation_T": 0.37, "site_moments_μB": {"Gd": [7.04, -7.06]}, "with_spin_orbit": {"sizes_of_spin_moments_μB": {"Gd": 7.02}, "net_spin_moment_μB_per_formula_unit": 6.97}, "without_it_on_the_same_k_points": {"sizes_of_spin_moments_μB": {"Gd": 7.05}, "net_spin_moment_μB_per_formula_unit": 7.0}, "list_of_orders": [{"order": "the ground state's order (spins opposed in 2/3 of the Gd–Gd pairs at 4.50 Å and none at 5.38 Å)", "energy_meV_per_magnetic_atom": -7.6}, {"order": "spins opposed in 2/3 of the Gd–Gd pairs at 4.50 Å and 1/3 at 5.38 Å", "energy_meV_per_magnetic_atom": -7.1}, {"order": "spins opposed in half of the Gd–Gd pairs at 4.50 Å and half at 5.38 Å", "energy_meV_per_magnetic_atom": -6.4}, {"order": "spins opposed in 2/3 of the Gd–Gd pairs at 4.50 Å and half at 5.38 Å", "energy_meV_per_magnetic_atom": -4.7}, {"order": "parallel spins", "energy_meV_per_magnetic_atom": 0}]}, "structure": {"cell": {"a": 9.616}, "sites": [["Gd", "12a", 0.375, 0, 0.25], ["Cu", "12b", 0.875, 0, 0.25], ["Sb", "16c", 0.0784, 0.0784, 0.0784]], "relaxed_in": "r²SCAN", "starting_structure": "a calculated one from the Materials Project"}, "measured": ["The measured magnetic order of its Gd atoms is antiferromagnetic, by magnetisation and susceptibility (Goraus et al., Journal of Magnetism and Magnetic Materials, 2022).", "A real order can be non-collinear, or repeat over a longer distance than any of the few arrangements that are calculated."], "ground_state": {"method": "r²SCAN", "program": "dft", "energy_above_hull_meV_per_atom": 0}, "notes_on_the_results": {"notes": ["By their coarse meshes of k-points, the list's energies can be several meV off.", "The magnetic order is undecided, since the lowest states are too close to rank with confidence. One of them has opposed spins and no net moment, and the values are for another. Spins are opposed in 2/3 of the Gd–Gd pairs at 4.50 Å and in none at 5.38 Å.", "This is the lowest state found from eight collinear starts. The list's distances and energies, per Gd, are from rougher runs with fewer k-points, on the structure relaxed from parallel spins. With the full k-points, and relaxed only where that promised a gain, this state lies 7.6 meV per Gd below parallel spins. Relaxing this order promised next to no gain, so its structure is the one to which the parallel start relaxed. The list leaves out further states, from −4.7 up.", "The ground state's band edges weren't searched for again with spin–orbit coupling, so its gap with that may be too wide.", "In r²SCAN, a gap as narrow as this crystal's is often half the real one, or less."]}}